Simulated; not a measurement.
{"formula": "CsCoRuF6", "space_group": "P-1", "property": "effective masses", "method": {"name": "r²SCAN+U without spin–orbit coupling or phonons, as the bare bands' conductivity masses, averaged over each edge's carriers at 300 K", "program": "The DFT code and BoltzTraP2 26.3.1"}, "notes": ["A carrier's mass is the harmonic mean over directions.", "The distance to the next band is the least at one k-point, among the states within 0.1 eV of the edge.", "A density-of-states mass is that of one band with both spins which would hold as many carriers.", "The moments are held in their order, which a real crystal may have lost at 300 K. Another order, even of nearly the same energy, can halve or double a heavy mass.", "Values are capped at 50 mₑ. A heavier mass is only rough, and the interpolation's noise can make it far too light.", "These masses can depend strongly on the U, and with the same U two codes differed by a quarter in one of our tests. Real carriers in such a crystal may hop as small polarons, which are left out.", "Coordinates of k are in the reciprocal axes of the conventional cell.", "The remaining notes are on the crystal's structure and ground state.", "The crystal's structure is within 0.1 Å of space group C2/m.", "r²SCAN+U can choose the wrong magnetic order, or give one to a crystal that really has none.", "With a U, an order of the d orbitals can distort a crystal far more than it really does."], "caution": "Some of these results are doubtful; see the notes after them.", "structure": {"cell": {"a": 7.388, "b": 7.417, "c": 7.42, "alpha": 60.23, "beta": 60.54, "gamma": 60.37}, "sites": [["Cs", "2i", 0.3796, 0.3702, 0.3677], ["Co", "1a", 0, 0, 0], ["Co", "1d", 0.5, 0, 0], ["Ru", "1b", 0, 0, 0.5], ["Ru", "1c", 0, 0.5, 0], ["F", "2i", 0.0625, 0.6715, 0.0851], ["F", "2i", 0.0656, 0.0827, 0.6713], ["F", "2i", 0.0905, 0.671, 0.6715], ["F", "2i", 0.3169, 0.93, 0.3271], ["F", "2i", 0.3175, 0.3275, 0.9319], ["F", "2i", 0.3187, 0.9288, 0.9327]], "relaxed_in": "r²SCAN+U (U = 2.3 eV on Co)", "starting_structure": "a calculated one from the Alexandria database"}, "values": {"electron_mass_mₑ": "over 50", "electron_masses_by_direction_mₑ": {"at 7° from [01−1]": "over 50", "at 18° from [1−1−1]": "over 50", "at 18° from a": "over 50"}, "electron_density_of_states_mass_mₑ": 16, "effective_density_of_conduction_states_at_300_K_per_cm3": 1.7e+21, "conduction_bottom_at": "zone-boundary point k = (0, 0.5, 0.5)", "distance_to_the_next_conduction_band_of_its_spin_eV": 0.0, "distance_to_the_conduction_bottom_of_the_other_spin_eV": 0.93, "hole_mass_mₑ": 5.8, "hole_masses_by_direction_mₑ": {"along [01−1]": 2.0, "along a": "over 50", "along [1−1−1]": "over 50"}, "hole_density_of_states_mass_mₑ": 7.9, "effective_density_of_valence_states_at_300_K_per_cm3": 5.6e+20, "valence_top_at": "Γ", "distance_to_the_next_valence_band_of_its_spin_eV": 0.27, "distance_to_the_valence_top_of_the_other_spin_eV": 0.36}, "ground_state": {"method": "r²SCAN+U", "program": "dft", "energy_above_hull_meV_per_atom": 30, "magnetic_order": "ferrimagnetic", "kind_of_order_is_decided_in_this_method": false}, "notes_on_the_results": {"notes": ["Electrons, whose edge lies at the zone-boundary point k = (0, 0.5, 0.5): 61 mₑ at 7° from [01−1], 96 at 18° from [1−1−1] and 120 at 18° from a, with a harmonic mean of 85. Their density-of-states mass, that of one band with both spins which would hold as many carriers as all their valleys do, is 16.4 mₑ. At the edge's own wavevector, the next band of its spin lies 0.04 eV higher. Among the states within 0.1 eV of the edge, that vertical distance falls to zero. The other spin's edge lies about 0.93 eV higher.", "The valence band comes within 0.02 eV of its top at the zone-boundary point k = (0, 0.5, 0.5) too.", "Holes, whose edge lies at Γ: 2.00 mₑ along [01−1], 66 along a and 1600 along [1−1−1], with a harmonic mean of 5.82. Their band comes within 0.02 eV of that edge at the zone-boundary point k = (0, 0.5, 0.5), where the gap counts as direct. Their density-of-states mass, that of one band with both spins which would hold as many carriers as all their valleys do, is 7.91 mₑ. At the edge's own wavevector, the next band of its spin lies 0.39 eV lower. Among the states within 0.1 eV of the edge, that vertical distance falls to about 0.27 eV. The other spin's edge lies about 0.36 eV lower.", "HSE06 puts the conduction bottom at Γ, so the electrons' masses may differ from these.", "The gap of these bands, 0.66 eV, is well under HSE06's, 2.50, but HSE06 can overstate the gaps of such compounds, so either may be the nearer.", "The remaining notes are on the crystal's structure and ground state.", "The crystal's relaxation began in space group Imma with 18 atoms in the primitive cell, and didn't keep that symmetry.", "The magnetic order is undecided, since the lowest states are too close to rank with confidence.", "The crystal has moments on Ru, which has no U, and in our tests on such compounds the gap in r²SCAN+U was typically a third of HSE06's.", "The ground state leaves out spin–orbit coupling, which is strong on Ru, and can change or remove the moments, and with them the order and any gap."], "on_the_method": {"known_error": "We have no test on magnets or on bands as narrow as its electrons' and holes', whose masses depend strongly on the functional and the U, and whose real carriers often hop as small polarons."}}, "run_times": {"this_property": ["r²SCAN+U single point with band energies, 6 runs (18 atoms, 144 k-points, spin-polarised): from 42 s (bands at 1 k-point) to 2.5 min (bands at 320 k-points) on 16 vCPUs, summing to 8.9 min.", "BoltzTraP2, band interpolation and Boltzmann transport (18 atoms, 7 bands, 564 irreducible k-points): 8 s on 4 vCPUs (Intel Xeon).", "Together these used 2.4 vCPU-hours."]}}